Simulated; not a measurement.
{"formula": "Rb3PtH5", "space_group": "P4/mbm", "property": "Seebeck coefficient against doping and temperature", "of": {"carriers": "electrons"}, "method": {"name": "Boltzmann equation at a constant relaxation time, on HSE06's bands with spin–orbit coupling, as our own script fitted them to its levels and r²SCAN's", "program": "The DFT code and BoltzTraP2 26.3.1", "known_error": "In our only tests with gaps over 1 eV in r²SCAN, on three oxides and TiCoSb, whose gaps reach 2.2 eV, it fell short of all 14 measured coefficients, typically by a third."}, "notes": ["BoltzTraP2 interpolated the bands from 123 k-points that symmetry leaves distinct, and misses further points near the edges by about 2 meV.", "Each mass is that of one parabolic band with as many electrons and the same conductivity or Seebeck coefficient.", "The values without an axis are for grains of all orientations side by side.", "While one sign of carrier conducts, the coefficient depends on how the relaxation time changes with energy, and not on its length. The second set of values has scattering in proportion to the density of states, which in doped crystals missed measurements by more, nearly always falling short, and sometimes had the wrong sign.", "The highest power factor is sought among the dopings of 10¹⁷ to 10²¹ per cm³ that give the coefficient the carriers' own sign, and leave the Fermi level within 0.5 eV of the gap.", "Doping only moves the Fermi level in the static crystal's bands, which is crude at 10²¹ per cm³. Phonon drag and polarons are left out, and whether the crystal can be so doped or so heated isn't calculated.", "The remaining notes are on the crystal's structure and ground state.", "The gap in r²SCAN is typically 20 to 30% too narrow, by our tests."], "structure": {"cell": {"a": 7.733, "c": 5.961}, "sites": [["Rb", "2a", 0, 0, 0], ["Rb", "4h", 0.184, 0.684, 0.5], ["Pt", "2d", 0, 0.5, 0], ["H", "2b", 0, 0, 0.5], ["H", "8k", 0.3921, 0.8921, 0.1928]], "relaxed_in": "r²SCAN", "starting_structure": "a calculated one from the Materials Project"}, "values": {"net_doping_per_cm3": [1e+18, 1e+19, 1e+20, 1e+21], "seebeck_coefficient_microvolt_per_K": {"300 K": [-624, -426, -233, -71], "600 K": [-700, -501, -304, -115], "900 K": [-734, -536, -338, -141]}, "seebeck_coefficient_with_scattering_by_density_of_states_microvolt_per_K": {"300 K": [-577, -380, -191, -59], "600 K": [-668, -470, -275, -100], "900 K": [-711, -513, -316, -126]}, "seebeck_coefficient_by_axis_microvolt_per_K": {"a": {"300 K": [-619, -421, -227, -66], "600 K": [-693, -495, -298, -109], "900 K": [-728, -530, -332, -136]}, "c": {"300 K": [-631, -433, -241, -76], "600 K": [-708, -509, -312, -120], "900 K": [-741, -542, -344, -146]}}, "conductivity_over_relaxation_time_1e18_per_ohm_m_s": {"300 K": [0.025, 0.25, 2.5, 22], "600 K": [0.022, 0.22, 2.2, 20], "900 K": [0.02, 0.2, 2.0, 18]}, "conductivity_over_relaxation_time_by_axis_1e18_per_ohm_m_s": {"a": {"300 K": [0.021, 0.21, 2.1, 17], "600 K": [0.018, 0.18, 1.8, 15], "900 K": [0.016, 0.16, 1.6, 14]}, "c": {"300 K": [0.032, 0.32, 3.2, 31], "600 K": [0.031, 0.31, 3.1, 29], "900 K": [0.028, 0.28, 2.8, 26]}}, "fermi_level_above_the_conduction_band_bottom_eV": {"300 K": [-0.13, -0.07, 0.0, 0.12], "600 K": [-0.31, -0.19, -0.06, 0.1], "900 K": [-0.5, -0.32, -0.14, 0.08]}, "conductivity_mass_in_electron_masses": {"300 K": [1.1, 1.1, 1.1, 1.3], "600 K": [1.3, 1.3, 1.3, 1.4], "900 K": [1.4, 1.4, 1.4, 1.6]}, "seebeck_mass_in_electron_masses": {"300 K": [2.8, 2.8, 2.7, 2.4], "600 K": [2.5, 2.5, 2.4, 2.1], "900 K": [2.2, 2.2, 2.1, 1.9]}, "highest_power_factor_over_relaxation_time_1e10_W_per_m_K2_s": {"300 K": 16, "600 K": 30, "900 K": 38}, "doping_at_that_power_factor_per_cm3": {"300 K": 3e+20, "600 K": 5e+20, "900 K": 6e+20}, "seebeck_coefficient_at_that_power_factor_microvolt_per_K": {"300 K": -149, "600 K": -173, "900 K": -183}, "gap_of_these_bands_eV": 3.67}, "ground_state": {"method": "r²SCAN", "program": "dft", "energy_above_hull_meV_per_atom": 4, "magnetic_order": "none"}, "notes_on_the_results": {"notes": ["The bands are r²SCAN's, corrected by a fit to HSE06's own levels at 36 k-points. Near the edges the fit misses a point that is left out of it by about 8 meV, on average.", "The bands have a gap of 3.67 eV, against a gap of 3.02 eV in r²SCAN with spin–orbit coupling.", "Within 0.3 eV of their bottom, the conduction bands have minima at a point near k = (0.35, 0.35, 0) (4 valleys) and at M (one valley, 0.04 eV higher). Here k is in the reciprocal axes of the conventional cell. Valleys with a barrier of under 15 meV between them count as one."]}, "run_times": {"this_property": ["r²SCAN+SOC single point with band energies, 5 runs (18 atoms, 36 k-points): from 11 s (bands at 6 k-points) to 38 s (bands at 80 k-points) on 16 vCPUs (Intel Xeon), summing to 1.9 min.", "Gaussian-process model of a hybrid's correction to the bands, 3 runs: 1 to 2 s each on 4 vCPUs (AMD EPYC), summing to 4 s.", "HSE06+SOC single point with band energies, 3 runs (18 atoms, 3×3×3 k-mesh, light settings): from 65 s (bands at 9 k-points) to 83 s (bands at 12 k-points) on 32 vCPUs (Intel Xeon), summing to 3.6 min.", "BoltzTraP2, band interpolation and Boltzmann transport (18 atoms, 10 bands, 123 irreducible k-points): 4 s on 4 vCPUs (AMD EPYC).", "BoltzTraP2, band interpolation and search for valleys (18 atoms, 10 bands, 123 irreducible k-points): 2 s on 4 vCPUs (AMD EPYC).", "Together these used 2.4 vCPU-hours."]}}